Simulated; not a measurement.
{"formula": "TlGaTe2", "space_group": "I4/mcm", "property": "orbital make-up of the electronic states", "method": {"name": "r²SCAN+rVV10, with Löwdin's projections of the states", "program": "our DFT code", "known_error": "In our tests on 61 crystals, our DFT code and VASP agreed within 0.05 eV on a centre and 1 point on a share nine times in ten, but another choice of orbitals often changes a share by 10 to 60% of itself, and typically moves a centre by 0.1 eV, or by 0.3 for an early metal's d and 0.7 for a metal's p."}, "notes": ["Our DFT code projects the states on free atoms' orbitals, made orthogonal by Löwdin's method, and our own script averages over energy, so counts and shares are approximate.", "A shell's centre is the mean energy of the middle 80% of its filled states, over all its element's atoms, and its marks are the means around their 10% and 90% points. Its count includes its share of the bonds, so a formally empty shell has one too.", "Energies are from the valence-band top, and states are counted down to −17 eV. A shell may have gaps between its marks, so its centre is a mean and needn't be a level. Weight in a distant band can pull a mark far out, and the centre too.", "The shares of the highest filled and the lowest empty state are means over any states that are degenerate with them. Those within 0.3 eV can differ, since a flatter band nearby can outweigh that state.", "The rest of the states lies in shells that aren't named, such as most elements' outer s, or in no orbital, as between the atoms.", "These states are calculated without spin–orbit coupling, which would split Te 5p and Tl 6p.", "The remaining notes are on the crystal's structure and ground state.", "Without spin–orbit coupling, a narrow gap in r²SCAN+rVV10 of a compound of Sb, Te, Hg or Tl can be too wide as well as too narrow.", "With spin–orbit coupling a gap in r²SCAN+rVV10 is usually too narrow, so it needn't be nearer the real one than the gap without."], "values": {"filled_shells": {"Tl 6s": {"electrons_per_atom": 1.9, "centre_eV": -4.93, "lower_mark_eV": -6.6, "upper_mark_eV": -1.3}, "Tl 6p": {"electrons_per_atom": 1.1, "centre_eV": null, "lower_mark_eV": null, "upper_mark_eV": -1.2}, "Ga 4s": {"electrons_per_atom": 1.2, "centre_eV": -6.72, "lower_mark_eV": -11.9, "upper_mark_eV": -4.0}, "Ga 4p": {"electrons_per_atom": 1.8, "centre_eV": null, "lower_mark_eV": null, "upper_mark_eV": -1.5}, "Te 5s": {"electrons_per_atom": 1.7, "centre_eV": -10.73, "lower_mark_eV": -12.0, "upper_mark_eV": -6.3}, "Te 5p": {"electrons_per_atom": 4.3, "centre_eV": -2.24, "lower_mark_eV": -5.6, "upper_mark_eV": -0.8}}, "shares_within_0.3_eV_of_the_valence_band_top_percent": {"Te 5p": 71, "Tl 6s": 25, "Tl 6p": 2, "the rest": 1}, "shares_within_0.3_eV_of_the_conduction_band_bottom_percent": {"Tl 6p": 42, "Te 5p": 22, "Ga 4s": 21, "Te 5s": 7, "Ga 4p": 5, "the rest": 3}, "shares_of_the_highest_filled_state_percent": {"Te 5p": 70, "Tl 6s": 28, "the rest": 2}, "shares_of_the_lowest_empty_state_percent": {"Ga 4s": 39, "Te 5p": 26, "Tl 6p": 22, "Te 5s": 5, "Ga 4p": 4, "the rest": 3}}, "structure": {"cell": {"a": 8.465, "c": 6.837}, "sites": [["Tl", "4a", 0, 0, 0.25], ["Ga", "4b", 0, 0.5, 0.25], ["Te", "8h", 0.1691, 0.6691, 0]], "relaxed_in": "r²SCAN+rVV10", "starting_structure": "a measured one from the Crystallography Open Database"}, "ground_state": {"method": "r²SCAN+rVV10", "program": "our DFT code", "energy_above_hull_meV_per_atom": 0, "magnetic_order": "none"}, "notes_on_the_results": {"notes": ["Part of Tl 6p lies far down, among the s bands, which pull its lower mark down to −11.2 eV, and can pull its centre too, which comes out at −4.10 eV, so neither is given as a value.", "Part of Ga 4p lies far down, among the s bands, which pull its lower mark down to −11.2 eV, and can pull its centre too, which comes out at −4.77 eV, so neither is given as a value."]}, "run_times": {"this_property": ["Our DFT code, r²SCAN+rVV10 single point with density of states (8 atoms, 6×6×6 k-mesh, 11×11×11 k-mesh for the density of states): 16 s on 16 vCPUs (AMD EPYC)."]}}